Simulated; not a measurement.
{"formula": "LaPd2Bi", "space_group": "Pmmn", "property": "plasma frequency and Fermi velocity", "method": {"name": "r²SCAN", "program": "The DFT code and BoltzTraP2 26.3.1", "known_error": "In our tests on 28 metals, its plasma frequencies missed the measured ones by 13% in the median and were mostly too high, most of all in the magnets Fe and FeSn, at 1.7 and 2.6 times the measured."}, "notes": ["BoltzTraP2 interpolated the bands from 490 irreducible k-points. The sums over the Fermi surface are at 300 K, without spin–orbit coupling. The plasma frequency is Drude's, unscreened. All electrons are taken to have one mean free path λ, which isn't calculated. Correlations that make electrons heavier are left out."], "values": {"plasma_frequency_eV": 2.89, "rms_fermi_velocity_1e5_m_per_s": 6.14, "resistivity_times_mean_free_path_1e-16_ohm_m2": 38.4, "lowest_plasma_frequency_eV": 1.9, "highest_plasma_frequency_eV": 3.38, "resistivity_times_mean_free_path_along_best_axis_1e-16_ohm_m2": 28.3, "resistivity_times_mean_free_path_along_worst_axis_1e-16_ohm_m2": 75.2}, "structure": {"origin_choice": 2, "cell": {"a": 4.861, "b": 7.058, "c": 5.366}, "sites": [["La", "2a", 0.25, 0.25, 0.1858], ["Pd", "4e", 0.25, 0.0341, 0.6387], ["Bi", "2b", 0.25, 0.75, 0.2504]], "relaxed_in": "r²SCAN", "starting_structure": "a calculated one from the Alexandria database"}, "ground_state": {"method": "r²SCAN", "program": "dft", "energy_above_hull_meV_per_atom": 76, "magnetic_order": "none"}, "notes_on_the_results": {"notes": ["The plasma frequency is 3.38 eV along b, 3.17 along a and 1.90 along c, with a root mean square of 2.89. On their own k-mesh, these sums have 0.20 states per eV and atom at the Fermi level.", "The resistivity times λ is 28.3 × 10⁻¹⁶ Ω m² along b, 34.0 along a and 75.2 along c, with a harmonic mean of 38.4."]}, "run_times": {"this_property": ["r²SCAN single point with band energies (8 atoms, 240 k-points, bands at 84 k-points): 30 s on 4 vCPUs (Intel Xeon).", "r²SCAN single point with band energies, 4 runs (8 atoms, 240 k-points): from 7 s (bands at 195 k-points) to 14 s (bands at 490 k-points) on 16 vCPUs (AMD EPYC), summing to 40 s.", "BoltzTraP2, band interpolation and Boltzmann transport, 3 runs (8 atoms): from 5 s (7 bands, 84 irreducible k-points) to 7 s (7 bands, 490 irreducible k-points) on 4 vCPUs (AMD EPYC), summing to 17 s.", "Together these used 14 vCPU-minutes."]}}